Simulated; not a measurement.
{"formula": "Sr2Pd12P7", "space_group": "P-3", "property": "relaxed structure and formation energy", "method": {"name": "r²SCAN", "program": "dft", "known_error": "On compounds other than oxides and halides in our tests, it missed measured formation enthalpies by 0.06 eV per atom and volumes by 1.6% on average. Its competing phases and elements may have used any of our builds. Put on one zero, their energies agreed within 0.13 meV per atom in nine of ten, but about one magnetic run in fifty ended in another state."}, "notes": ["A learned potential took the relaxation's first steps, and DFT finished it. No distortion of lower symmetry was looked for, except any that an order of spins or orbitals brings, so the crystal may be unstable against one.", "The hull is built from a list of measured and predicted phases of these elements, in the same method. Most of those were relaxed by a learned potential and then loosely by DFT, which in a few left the potential's cell as it was.", "In our tests the cohesive energies of 22 transition metals missed by 0.4 eV per atom on average, and a compound carries its elements' errors in proportion.", "The states at the Fermi level are averaged over about 0.1 eV.", "A label such as Pd1 counts that element's sites, in the structure's order.", "The formation energy is relative to fcc Sr (ferromagnetic in r²SCAN, unlike the real metal; the moments lower that metal by about 8 meV per Sr atom), fcc Pd (ferromagnetic in r²SCAN, unlike the real metal; the moments lower that metal by about 10 meV per Pd atom) and black P (measured enthalpies usually start from red P or else from white P, which lies higher).", "Our list of phases has no other structure of this formula, so none was compared."], "values": {"formation_energy_eV_per_atom": -0.683, "energy_above_hull_meV_per_atom": 24, "cohesive_energy_eV_per_atom": 4.33, "band_gap_eV": 0.0, "states_at_fermi_level_per_eV_per_atom": 0.54, "unenhanced_sommerfeld_coefficient_mJ_per_K2_per_mol_of_atoms": 1.27, "density_g_per_cm3": 8.22, "volume_Å3_per_atom": 16.05, "magnetic_order": "none", "dimensions_of_bonding": 3, "is_polar": false, "nearest_neighbours_Å": {"Pd–P": 2.35, "Sr–P": 3.12}, "neighbours": {"Sr": "6 P (3 at 3.12 and 3 at 3.13 Å) [SrP₆ trigonal prism]", "Pd1": "4 P at 2.40 to 2.56 Å and 5 Pd at 2.84 to 2.97 Å [PdP₄ tetrahedron, angles 106 to 114°]", "Pd2": "4 P at 2.35 to 2.74 Å and 7 Pd at 2.84 to 3.00 Å", "P1": "6 Pd at 2.35 Å [PPd₆ octahedron, angles 79 to 101°]", "P2": "7 Pd at 2.37 to 2.74 Å and 2 Sr at 3.12 and 3.13 Å"}, "shortest_distances_of_other_pairs_Å": {"Sr–Pd": 3.23}, "lowest_mixture_of_other_formulas": [{"formula": "SrPd4P2", "space_group": "Pnma", "share_of_atoms": 0.667, "formation_energy_eV_per_atom": -0.808, "structure_is_by_analogy": true}, {"formula": "Pd3P", "space_group": "Pnma", "share_of_atoms": 0.191, "formation_energy_eV_per_atom": -0.509, "structure_is_from": "the Materials Project"}, {"formula": "PdP2", "space_group": "C2/c", "share_of_atoms": 0.143, "formation_energy_eV_per_atom": -0.497, "structure_is_from": "the Materials Project"}], "energy_above_that_mixture_meV_per_atom": 24}, "structure": {"cell": {"a": 9.765, "c": 4.082}, "sites": [["Sr", "2d", "1/3", "2/3", 0.2491], ["Pd", "6g", 0.0576, 0.4352, 0.7487], ["Pd", "6g", 0.1021, 0.2462, 0.2629], ["P", "1a", 0, 0, 0], ["P", "6g", 0.1119, 0.7036, 0.7473]], "relaxed_in": "r²SCAN", "before_relaxation": {"source": "a calculated one from the Alexandria database", "space_group": "P-3", "cell": {"a": 9.836, "c": 4.089}, "sites": [["Sr", "2d", "1/3", "2/3", 0.2498], ["Pd", "6g", 0.0575, 0.4357, 0.7505], ["Pd", "6g", 0.103, 0.2481, 0.2616], ["P", "1a", 0, 0, 0], ["P", "6g", 0.113, 0.7047, 0.7474]]}}, "notes_on_the_results": {"notes": ["Through its 6 P, Sr shares faces with 2 Sr, edges with 12 Pd, and corners with 18 Pd. Through its 4 P, Pd1 shares edges with 3 Sr and 5 Pd, and corners with 2 Sr and 14 Pd (Pd–P–Pd 106 to 143°). Through its 4 P, Pd2 shares edges with 1 Sr and 5 Pd, and corners with 4 Sr and 13 Pd (Pd–P–Pd 69 to 180°).", "The relaxed crystal is itself among the listed phases, one from Alexandria.", "No lower state came from starting with parallel or opposed spins."]}, "run_times": {"relaxation_and_ground_state": ["The learned potential PET-MAD, first guess at the structure, which DFT may not use (21 atoms): 16 s on 4 vCPUs (AMD EPYC).", "r²SCAN single point (21 atoms, 36 k-points, spin-polarised): 41 s on 4 vCPUs (Intel Xeon).", "r²SCAN single point, 12 runs: from 5 s (21 atoms, 144 k-points, light settings) to 64 s (21 atoms, 144 k-points, spin-polarised, light settings) on 16 vCPUs, summing to 4.7 min.", "r²SCAN relaxation (21 atoms, 144 k-points, 6 steps): 35 s on 16 vCPUs (Intel Xeon).", "r²SCAN single point with band energies (21 atoms, 160 k-points, bands at 128 k-points): 16 s on 16 vCPUs (AMD EPYC).", "Together these used 92 vCPU-minutes."]}}